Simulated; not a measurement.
{"formula": "Y3TiO5(OH)3", "space_group": "P2_1/m", "property": "spin–orbit splittings at the band edges", "method": {"name": "r²SCAN with spin–orbit coupling", "program": "dft", "known_error": "In our tests on 11 semiconductors with no atom heavier than tellurium, r²SCAN's split-off energies were typically 5% under the measured ones (in Carrier and Wei, arXiv:cond-mat/0403409), while its gaps are usually too narrow, and its spin splittings have had only one test against measurement (Sakano et al., arXiv:1205.3005)."}, "notes": ["The bands, and so the gap, were made self-consistent with spin–orbit coupling, with no atom moved.", "The crystal has an inversion, which with time reversal keeps every level twofold, so no band's spins are split.", "Coordinates of k are in the reciprocal axes of the conventional cell.", "The remaining notes are on the crystal's structure and ground state.", "In a wide-gap oxide of Ti, V, Nb, Ta, Mo or W, the gap in r²SCAN is typically 0 to 15% below the measured edge of absorption, by our tests."], "structure": {"cell": {"a": 5.553, "b": 10.35, "c": 5.901, "beta": 105.2}, "sites": [["Y", "2e", 0.2245, 0.25, 0.1985], ["Y", "4f", 0.3168, 0.0398, 0.6966], ["Ti", "2e", 0.8106, 0.25, 0.5341], ["O", "2e", 0.4326, 0.25, 0.8945], ["O", "2e", 0.9306, 0.25, 0.8444], ["O", "4f", 0.0029, 0.6241, 0.5952], ["O", "4f", 0.2721, 0.0184, 0.0633], ["O", "4f", 0.4607, 0.6294, 0.5411], ["H", "2e", 0.6122, 0.25, 0.9133], ["H", "4f", 0.1582, 0.5477, 0.0869]], "relaxed_in": "r²SCAN", "starting_structure": "a guess, made by putting other elements into another crystal's structure, and relaxing or resizing it with learned potentials"}, "values": {"r²SCAN_gap_without_the_coupling_eV": 4.45, "r²SCAN_gap_with_the_coupling_eV": 4.45, "valence_top_at": "zone-boundary point k = (0, 0, 0.5)", "conduction_bottom_at": "Γ", "valence_spin_splitting_meV": 0, "valence_spin_splitting_coefficient_α_eV_Å": 0, "conduction_spin_splitting_meV": 0, "conduction_spin_splitting_coefficient_α_eV_Å": 0}, "ground_state": {"method": "r²SCAN", "program": "dft", "energy_above_hull_meV_per_atom": 0, "magnetic_order": "none"}, "notes_on_the_results": {"notes": ["Without the coupling, neither edge is a threefold level that lies clear of the other bands, so no split-off energy is given."]}, "run_times": {"this_property": ["r²SCAN+SOC single point with band energies (30 atoms, 32 k-points, with a search for the band edges over many further k-points): 19 s on 16 vCPUs (Intel Xeon)."]}}